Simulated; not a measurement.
{"formula": "Sr4Mn3O10", "space_group": "Cmce", "property": "orbital make-up of the electronic states", "method": {"name": "r²SCAN+U (U = 1.7 eV on Mn), with Löwdin's projections of the states", "program": "our DFT code", "known_error": "In our tests on eleven compounds of Cr to Ni, VASP's U, which acts on other orbitals than our DFT code's, gave the d states 1 to 9 points more of the valence edge, in one made the lowest empty state another band's, and moved the d states' centre up by up to 0.4 eV and the anion's p down by up to 0.6 in the five where those were compared, while another choice of orbitals often changes a share by 10 to 60% of itself."}, "notes": ["Our DFT code projects the states on free atoms' orbitals, made orthogonal by Löwdin's method, and our own script averages over energy, so counts and shares are approximate.", "A shell's centre is the mean energy of the middle 80% of its filled states, over all its element's atoms, and its marks are the means around their 10% and 90% points. Its count includes its share of the bonds, so a formally empty shell has one too.", "What a shell has below the lowest energy that is counted, as in the 2s bands of N, O and F, is left out, so its count can be short.", "Energies are from the valence-band top, and states are counted down to −12 eV. A shell may have gaps between its marks, so its centre is a mean and needn't be a level. Weight in a distant band can pull a mark far out, and the centre too.", "The U lowers the filled states of the shell that it acts on and raises the empty ones, so these figures depend on its size.", "The shares of the highest filled and the lowest empty state are means over any states that are degenerate with them. Those within 0.3 eV can differ, since a flatter band nearby can outweigh that state.", "The rest of the states lies in shells that aren't named, such as most elements' outer s, or in no orbital, as between the atoms. Most metals' empty p shells aren't projected on, so their neighbours' counts and shares take in part of that weight.", "The empty d shell of Sr is projected on for the shares, and not for the counts.", "The d shell of Sr is wide enough to take in part of the neighbours' states, so its weight in the filled states can be too high.", "The remaining notes are on the crystal's structure and ground state.", "In our tests on oxides, the gap in r²SCAN with a U missed measured ones by 0.5 eV on average, and was about as often too wide as too narrow.", "r²SCAN+U can choose the wrong magnetic order, or give one to a crystal that really has none."], "caution": "The crystal's structure or ground state is in some doubt; see the notes after the results.", "structure": {"cell": {"a": 5.477, "b": 12.416, "c": 12.589}, "sites": [["Sr", "8f", 0, 0.0319, 0.3581], ["Sr", "8f", 0, 0.239, 0.1146], ["Mn", "4a", 0, 0, 0], ["Mn", "8f", 0, 0.1297, 0.8477], ["O", "8e", 0.25, 0.3828, 0.25], ["O", "8f", 0, 0.0363, 0.1461], ["O", "8f", 0, 0.2259, 0.3454], ["O", "16g", 0.2285, 0.1088, 0.9634]], "relaxed_in": "r²SCAN+U (U = 1.7 eV on Mn)", "starting_structure": "a calculated one from the Materials Project"}, "values": {"filled_shells": {"Mn 3d": {"electrons_per_atom": 4.8, "centre_eV": -3.7, "lower_mark_eV": -5.4, "upper_mark_eV": -0.8}, "O 2p": {"electrons_per_atom": 5.1, "centre_eV": -2.21, "lower_mark_eV": -4.7, "upper_mark_eV": -0.4}}, "shares_within_0.3_eV_of_the_valence_band_top_percent": {"O 2p": 83, "Mn 3d": 13, "Sr 4d": 3, "the rest": 2}, "shares_within_0.3_eV_of_the_conduction_band_bottom_percent": {"Mn 3d": 63, "O 2p": 28, "Sr 4d": 3, "the rest": 6}, "shares_of_the_highest_filled_state_percent": {"O 2p": 76, "Mn 3d": 19, "Sr 4d": 2, "the rest": 2}, "shares_of_the_lowest_empty_state_percent": {"Mn 3d": 65, "O 2p": 27, "Sr 4d": 3, "the rest": 5}}, "ground_state": {"method": "r²SCAN+U", "program": "our DFT code", "energy_above_hull_meV_per_atom": 4, "magnetic_order": "antiferromagnetic"}, "notes_on_the_results": {"notes": ["The remaining notes are on the crystal's structure and ground state.", "The crystal's relaxation began in space group P222_1 with 68 atoms in the primitive cell, and ended within 0.03 Å of the higher symmetry of space group Cmce.", "In rougher runs, whose k-points may differ, another magnetic order lies only 1.1 meV per Mn above the one that is given, and has a gap in r²SCAN+U that is about 0.5 eV narrower."]}, "run_times": {"this_property": ["Our DFT code, r²SCAN+U single point with density of states, 2 runs (68 atoms, 45 k-points, 250-point k-mesh for the density of states, spin-polarised): 8.6 to 17 min each on 16 vCPUs.", "Of these, the runs added for the analysis of the shells (methods run: r²SCAN+U) used 2.3 vCPU-hours.", "Of these, the runs added for the analysis of the band edges (methods run: r²SCAN+U) used 4.4 vCPU-hours.", "A calculation may also rest on runs that weren't added for it."]}}